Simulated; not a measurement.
{"formula": "HfNiSn", "space_group": "F-43m", "property": "the elastic constants, and the bulk, shear and Young's moduli", "method": {"name": "small strains, starting from the crystal as relaxed in revPBE", "program": "our DFT code", "run_in": "revPBE", "as_run": ["Our DFT code strained the relaxed crystal, in revPBE."], "in_general": "The cell is strained slightly along each independent direction, its atoms are relaxed, and the elastic constants are read from the stresses, in the ground state's own method and magnetic order. The moduli are Hill's means for a dense polycrystal at 0 K. They say how a perfect crystal gives at first, and nothing of when it yields or breaks. Our DFT code, VASP or ABINIT gives the forces and stresses, and our own scripts fit the constants to them. Outside our DFT code they also relax the atoms, and they correct VASP's stress for its cutoff."}, "notes": ["Our DFT code strained the relaxed crystal, in revPBE."], "structure": {"cell": {"a": 6.158}, "sites": [["Hf", "4a", 0, 0, 0], ["Ni", "4c", 0.25, 0.25, 0.25], ["Sn", "4b", 0.5, 0.5, 0.5]], "relaxed_in": "revPBE", "starting_structure": "a calculated one from the Materials Project"}, "values": {"bulk_modulus_in_GPa": 121, "shear_modulus_in_GPa": 75, "Young's_modulus_in_GPa": 186}, "notes_on_the_results": {"notes": ["Elastic constants in GPa (atoms relaxed under strains of about 1%): C₁₁ = 228, C₁₂ = 67.1, C₄₄ = 71.0.", "A polycrystal, by Hill's mean: bulk modulus 121 GPa, shear modulus 74.6 GPa, Young's modulus 186 GPa, Poisson's ratio 0.24."]}, "run_times": {"this_calculation": ["Our DFT code, revPBE relaxation in a fixed cell for the elastic constants, 2 runs (3 atoms, 17×17×17 k-mesh, 5 steps): 29 to 54 s each on 16 vCPUs."]}}